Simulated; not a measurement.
{"formula": "SnNbF7", "space_group": "P2_1/m", "property": "point defect", "of": {"defect": "F vacancy", "site": ["F", "2e", 0.3773, 0.25, 0.4175]}, "method": {"name": "HSE06 supercell at one k-point, with the atoms held where r²SCAN+rVV10 left them after a search in PBEsol, and corrected for its size", "program": "VASP 6.6.1, with our DFT code for the band gap and the permittivities, and pydefect 0.10.1 for the correction", "known_error": "Seven anion vacancies' levels were 0.5 eV from measured ones on average."}, "notes": ["VASP then ran HSE06 on three of the defect's structures and on the perfect cell, with the atoms held. Those are the states that were stable in r²SCAN or might become so, and the hybrid hasn't tested any other charge. The valence-band top is the perfect cell's highest level, moved by r²SCAN's step from its k-point to the true top, and the gap of 4.4 eV is HSE06's by our DFT code. These values leave out spin–orbit coupling, which hardly changes the ground state's gap.", "The remaining notes are on the crystal's structure and ground state.", "The gap of a halide in r²SCAN+rVV10 is typically 25 to 35% too narrow, by our tests."], "caution": "Some of these results are doubtful; see the notes after them.", "structure": {"cell": {"a": 4.877, "b": 7.264, "c": 6.731, "beta": 93.69}, "sites": [["Sn", "2e", 0.0503, 0.25, 0.1698], ["Nb", "2e", 0.5428, 0.25, 0.7015], ["F", "2e", 0.3773, 0.25, 0.4175], ["F", "2e", 0.404, 0.25, 0.9849], ["F", "2e", 0.8494, 0.25, 0.5447], ["F", "4f", 0.2014, 0.571, 0.1486], ["F", "4f", 0.3193, 0.0399, 0.6942]], "relaxed_in": "r²SCAN+rVV10", "starting_structure": "a guess, made by putting other elements into another crystal's structure, and relaxing or resizing it with learned potentials"}, "values": {"host_band_gap_eV": 4.42, "transition_levels": [{"charges": "+1/0", "above_valence_band_eV": 3.19, "below_conduction_band_eV": 1.24}]}, "ground_state": {"method": "r²SCAN+rVV10", "program": "our DFT code", "energy_above_hull_meV_per_atom": 0, "magnetic_order": "none"}, "notes_on_the_results": {"notes": ["By its imaginary polar vibration the perfect crystal would distort at 0 K, and these numbers are for the undistorted form.", "Charges from +1 to −1 were calculated, in a supercell of 72 atoms whose images lie 9.9 Å apart. There, at one mean-value k-point, away from Γ, VASP relaxed nine defect structures with PBEsol, and then, with r²SCAN+rVV10, the best at each charge that the defect held. A relaxation stops, often at its first step in the second functional, once it is predicted to gain under 4 meV more in the first or 8 meV in the second, and that gain is counted. One that runs out of steps may have up to 50 meV left. The size correction (after Kumagai and Oba) uses a static permittivity taken as 14 to over 200 by axis. In our DFT code's perturbation theory with r²SCAN a polar vibration is imaginary, at 45i cm⁻¹, so the crystal has no static permittivity of its own, and that vibration is taken as real and very soft. Of three sites it is on the one that is lowest at a charge of +1, by 0.24 and 0.25 eV in PBEsol. Its other charges were started only there, and on another site its levels may differ. Of the five sites that F has, only three were calculated.", "As the Fermi level rises through the gap, the defect's charge goes from +1 to 0. (+1/0) lies 3.19 eV above the valence-band top and 1.24 eV below the conduction-band bottom. No negative state was found to be stable in the gap (though the crossing (0/−1) lies only 0.06 eV inside the conduction band).", "Counting from the valence-band top, the study from r²SCAN+rVV10's energies, in the same gap, has (+1/0) at 3.34 eV; (0/−1) at 4.12 eV.", "At a charge of +1, its nearest Nb (at first 2.03 Å away) moves about 0.15 Å outwards, its nearest Sn (at first 2.23 Å away) moves about 0.2 Å outwards, and its 3 nearest F (at first 2.40 to 2.44 Å away) move by 0.2 to 0.6 Å inwards. At a charge of 0, with one unpaired electron and 92% of the atoms' spin on one Nb, its nearest Nb (at first 2.03 Å away) moves about 0.1 Å outwards, its nearest Sn (at first 2.23 Å away) moves about 0.15 Å outwards, and its 3 nearest F (at first 2.40 to 2.44 Å away) move by 0.1 to 0.4 Å inwards.", "HSE06 often makes so wide a gap too narrow, by a few tenths of an eV or, in the widest, by over 2 eV, so levels may lie further from one edge or both than is given, and one just inside the true gap may be missed."]}, "run_times": {"this_property": ["Our DFT code, r²SCAN single point (18 atoms, 40 k-points): 11 s on 4 vCPUs (AMD EPYC).", "Our DFT code, r²SCAN single point (18 atoms, 168 k-points): 10 s on 16 vCPUs (AMD EPYC).", "Our DFT code, r²SCAN single point with band energies (18 atoms, 40 k-points, bands at 110 k-points): 13 s on 16 vCPUs (AMD EPYC).", "Our DFT code, r²SCAN single point with band energies (18 atoms, 40 k-points, bands at 39 k-points): 12 s on 4 vCPUs (AMD EPYC).", "Our DFT code, HSE06 single point with band energies (18 atoms, 24 k-points, bands at 2 k-points): 44 s on 16 vCPUs (AMD EPYC).", "Our DFT code, r²SCAN single point with band energies (18 atoms, 72 k-points, bands at 4 k-points): 14 s on 4 vCPUs (AMD EPYC).", "Our DFT code, r²SCAN DFPT Γ-point phonons, permittivity and Born charges with their ground state (18 atoms, 40 k-points, further k-points of its own for the field's response): 45 s on 16 vCPUs (AMD EPYC).", "pydefect, finite-size charge corrections, 10 runs: 3 to 4 s each on 4 vCPUs (AMD EPYC), summing to 36 s.", "Its runs, timed or not, include those on the perfect crystal, and the semilocal search for the defect's structures."]}}